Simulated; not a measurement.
{"formula": "VPd2Au", "space_group": "Cmcm", "property": "Mössbauer parameters", "of": {"nucleus": "197Au"}, "method": {"name": "r²SCAN", "program": "dft", "known_error": "Those of linear gold(I) were 11 to 38% too small, and those of square-planar gold(III) up to 1.9 mm/s off, most of all where the measured one is near zero. These runs use the DFT code's usual PAW data, as the ground state did."}, "notes": ["The hyperfine field rests on the calculated magnetic order, leaves out its orbital and dipolar parts, which can be as large, and isn't given as a value. It has hardly been tested at this nucleus, and may be several times off.", "Spin–orbit coupling is left out, which can move the gradients at and beside Au. In our tests it moved some heavy elements' by next to nothing, and Bi's in Bi₂Se₃ by over half.", "The gradients are those of the magnetic state, whose order, uneven filling of the orbitals or slight distortion can give a site a gradient or an asymmetry that the structure's symmetry forbids.", "The line was fitted to shifts from −1.47 to +2.45 mm/s, so one outside that range may be further off.", "The remaining notes are on the crystal's structure and ground state.", "r²SCAN can give a metal moments that are too large, or that the real one lacks, and can choose the wrong order."], "values": {"sites": {"Au": {"isomer_shift_mm_per_s": null, "quadrupole_splitting_mm_per_s": 0.84, "Vzz_1e21_V_per_m2": 7.62, "asymmetry": 0.46, "Vzz_axis": "along a (towards a neighbouring V)", "contact_hyperfine_field_T": null}}}, "structure": {"cell": {"a": 5.593, "b": 9.538, "c": 4.592}, "sites": [["V", "4c", 0, 0.1607, 0.25], ["Pd", "8g", 0.2459, 0.914, 0.25], ["Au", "4c", 0, 0.6654, 0.25]], "relaxed_in": "r²SCAN", "starting_structure": "a calculated one from the Alexandria database"}, "ground_state": {"method": "r²SCAN", "program": "dft", "energy_above_hull_meV_per_atom": 0, "magnetic_order": "antiferromagnetic"}, "notes_on_the_results": {"notes": ["The parameters are for atoms at rest. Velocities are for the γ ray of 77.3 keV. The splitting has the sign of eQVzz, for the ground level's tabulated quadrupole moment Q of +547 mb (Stone, IAEA, INDC(NDS)-0833, 2021).", "At Au the isomer shift comes out as +2.92 mm/s.", "At Au the calculation gives a contact hyperfine field of size 3.8 T.", "By Löwdin's projections in the DFT code, Au's d orbitals hold 9.64 electrons, and dxy + dx²−y² − (dxz + dyz)/2 − dz² is +0.02, with z along the axis of Vzz. These counts move charge from anions to cations, so they compare only between sites with like neighbours, and to about 0.03 electron. A positive imbalance makes Vzz more positive, but uneven p orbitals, which aren't counted, often outweigh it.", "The isomer shift is against a source in Pt, from the density at the nucleus by a straight line that is fitted to the measured shifts of 12 sites. It misses those by nearly a fifth of their range, so the shift isn't given as a value."]}, "run_times": {"this_property": ["r²SCAN single point with electric field gradients (8 atoms, 3,120 k-points, spin-polarised): 3.4 min on 16 vCPUs (Intel Xeon).", "r²SCAN single point with electric field gradients on a coarser k-mesh as a check (8 atoms, 1,536 k-points, spin-polarised): 2.2 min on 16 vCPUs (Intel Xeon).", "r²SCAN single point (8 atoms, 756 k-points, spin-polarised): 93 s on 16 vCPUs (Intel Xeon).", "Together these used 1.9 vCPU-hours."]}}